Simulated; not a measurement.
{"formula": "KPO3", "space_group": "P2_1/c", "property": "point defect", "of": {"defect": "Ba on K's site", "site": ["K", "4e", 0.3056, 0.744, 0.9002]}, "method": {"name": "HSE06 supercell at one k-point, with the atoms held where r²SCAN left them after a search in PBEsol, and corrected for its size", "program": "VASP 6.6.1, with our DFT code for the band gap and the permittivities, and pydefect 0.10.1 for the correction"}, "notes": ["This Ba has its usual valence at a charge of +1, so at −1 the last electrons may be trapped on the host's atoms beside it. Only the nearest neighbours are listed, so longer bonds may be left out.", "The remaining notes are on the crystal's structure and ground state.", "The gap in r²SCAN is typically 20 to 30% too narrow, by our tests."], "caution": "Some of these results are doubtful; see the notes after them.", "values": {"host_band_gap_eV": 7.04, "stable_charges": [1, -1], "transition_levels": [{"charges": "+1/-1", "above_valence_band_eV": 5.48, "below_conduction_band_eV": 1.56}]}, "structure": {"cell": {"a": 7.371, "b": 11.976, "c": 11.913, "beta": 114.96}, "sites": [["K", "4e", 0.0746, 0.1425, 0.4198], ["K", "4e", 0.2282, 0.082, 0.8784], ["K", "4e", 0.3056, 0.744, 0.9002], ["P", "4e", 0.2495, 0.171, 0.1769], ["P", "4e", 0.2825, 0.5715, 0.6541], ["P", "4e", 0.3914, 0.5549, 0.1638], ["O", "4e", 0.1037, 0.2379, 0.2045], ["O", "4e", 0.1526, 0.6617, 0.6644], ["O", "4e", 0.1614, 0.045, 0.1437], ["O", "4e", 0.2727, 0.5484, 0.0278], ["O", "4e", 0.2846, 0.5737, 0.2439], ["O", "4e", 0.3175, 0.2096, 0.0824], ["O", "4e", 0.36, 0.5768, 0.5576], ["O", "4e", 0.439, 0.1505, 0.3094], ["O", "4e", 0.4678, 0.5553, 0.79]], "relaxed_in": "r²SCAN", "starting_structure": "a measured one from the Crystallography Open Database"}, "ground_state": {"method": "r²SCAN", "program": "our DFT code", "energy_above_hull_meV_per_atom": 0, "magnetic_order": "none"}, "notes_on_the_results": {"notes": ["Charges from +1 to −1 were calculated, in a supercell of 120 atoms whose images lie 11.9 Å apart. There, at one mean-value k-point, away from Γ, VASP relaxed 13 defect structures with PBEsol, and then, with r²SCAN, the best at each charge that the defect held. A relaxation stops, often at its first step in the second functional, once it is predicted to gain under 4 meV more in the first or 8 meV in the second, and that gain is counted. One that runs out of steps may have up to 50 meV left. The size correction (after Kumagai and Oba) uses a static permittivity of 4.8 to 5.5 by axis. Of three sites it is on the one that is lowest at a charge of +1, by 0.19 and 0.34 eV in PBEsol. Its other charges were started only there, and on another site its levels may differ.", "VASP then ran HSE06 on three of the defect's structures and on the perfect cell, with the atoms held. Those are the states that were stable in r²SCAN or might become so, and the hybrid hasn't tested any other charge. The valence-band top is the perfect cell's highest level, moved by r²SCAN's step from its k-point to the true top, and the gap of 7.0 eV is HSE06's by our DFT code.", "As the Fermi level rises through the gap, the defect's charge goes from +1 to −1. (+1/−1) lies 5.48 eV above the valence-band top and 1.56 eV below the conduction-band bottom. It takes more than one electron at once (negative U), and there the charge 0 lies 0.64 eV higher.", "Counting from the valence-band top, the study from r²SCAN's energies, in the same gap, has (+1/−1) at 5.37 eV.", "At a charge of +1, it has 8 O at 2.68 to 3.25 Å, where K had 8 O at 2.73 to 3.36 Å. At a charge of −1, it has 6 O at 2.59 to 2.94 Å and 1 P at 3.14 Å, where K had 7 O at 2.73 to 3.10 Å (of which 1 O is now 3.66 Å away), and lies 0.3 Å off the site, and 2 O atoms have moved 1.1 to 1.2 Å off their sites.", "At a charge of −1 the extra electrons spread widely from each of the search's usual starting structures that settled in PBEsol, whose conduction band lies too low. So four distorted starting structures were relaxed again at a k-point where that band lies 0.63 eV higher. The lowest structure that kept those electrons localised was relaxed in r²SCAN at the usual k-point, and kept them there too.", "HSE06 often makes so wide a gap too narrow, by a few tenths of an eV or, in the widest, by over 2 eV, so levels may lie further from one edge or both than is given, and one just inside the true gap may be missed.", "Another form of this crystal is 5 meV per atom lower, so this one may be unstable to a distortion that this supercell can't hold."], "on_the_method": {"known_error": "Twenty donors' levels were 0.13 eV from measured ones on average, but the eight deeper than 0.1 eV were 0.3 off and the worst 1.2."}}, "run_times": {"this_property": ["Our DFT code, r²SCAN single point (60 atoms, 12 k-points): 10 s on 16 vCPUs (Intel Xeon).", "Our DFT code, HSE06 single point with band energies (60 atoms, 6 k-points, bands at 1 k-point): 5.4 min on 32 vCPUs (AMD EPYC).", "Our DFT code, r²SCAN single point with band energies (60 atoms, 24 k-points, bands at 4 k-points): 31 s on 16 vCPUs (Intel Xeon).", "Our DFT code, r²SCAN DFPT Γ-point phonons, permittivity and Born charges with their ground state (60 atoms, 12 k-points, further k-points of its own for the field's response): 4.8 min on 16 vCPUs (Intel Xeon).", "pydefect, finite-size charge corrections, 15 runs: 2 to 4 s each on 4 vCPUs, summing to 39 s.", "Its runs, timed or not, include those on the perfect crystal, and the semilocal search for the defect's structures."]}}